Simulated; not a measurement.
{"formula": "TiNbMnRh", "space_group": "P4mm", "property": "optical response and colour of a metal", "method": {"name": "r²SCAN", "program": "dft", "known_error": "In our tests on 21 metals, its reflectance near 633 nm missed the measured one by 4 percentage points in the median, but by 19 to 28 in copper, TiN and AuAl₂, and in an earlier test by 38 in VN."}, "notes": ["The spectrum is that of independent particles, without local fields or spin–orbit coupling. The free electrons' damping isn't calculated, but taken as 0.1 eV. The transitions between bands are smeared by 0.1 eV, and their lifetimes, which would smooth peaks and dips, are left out.", "A reflectance is a flat surface's at normal incidence, and the colour is that of its mirror reflection in daylight. They and ε are means over polarisations. The film is free-standing and has that mean ε, and the sunlight is AM1.5G. The sphere is far smaller than the wavelength, and a value for a range is a mean over photon energy.", "These are the figures of the magnetic order that is given, and can change much with that order. The plasma energy and colour can be far off if the moments are false.", "The lowest plasmon is taken as the first energy at which ε₁ rises through zero with an ε₂ under 2, or under 5 if that zero is sharp. The strongest peak of energy loss can lie far higher. Over 8 eV ε₁ often grazes zero, so the plasmon can be many eV wide, and another zero could have counted. Its energy hasn't been tested against measurement.", "The remaining notes are on the crystal's structure and ground state.", "r²SCAN can give a metal moments that are too large, or that the real one lacks, and can choose the wrong order."], "values": {"unscreened_plasma_energy_of_free_electrons_eV": 3.26, "least_unscreened_plasma_energy_over_polarisations_eV": 1.13, "polarisation_of_plasmon_and_onset": "across c", "lowest_plasmon_eV": 11.83, "interband_onset_eV": null, "reflectance_percent": {"450 nm": 54, "550 nm": 57, "633 nm": 61, "650 nm": 61}, "permittivity_at_633_nm": {"ε1": -2.0, "ε2": 30}, "interband_ε2": {"0.5 eV": 65, "0.75 eV": 47, "1 eV": 55, "1.25 eV": 47, "1.5 eV": 33, "2 eV": 29, "3 eV": 19, "5 eV": 12}, "plasmonic_quality_−ε1/ε2_at_633_nm": 0.07, "colour_CIELAB": {"L*": 81, "a*": 2, "b*": 4, "C*": 4}, "sunlight_absorbed_by_an_opaque_piece_percent": 38, "daylight_through_a_10_nm_film_percent": 18, "width_of_hyperbolic_range_eV": 0.0, "absorption_of_a_small_sphere_in_water_um2_per_um3": {"400 to 700 nm": 11, "700 to 1350 nm": 3.6}, "mean_interband_ε2_from_800_to_2500_nm": 48}, "structure": {"cell": {"a": 2.935, "c": 7.099}, "sites": [["Ti", "1a", 0, 0, 0], ["Nb", "1a", 0, 0, 0.5043], ["Mn", "1b", 0.5, 0.5, 0.2355], ["Rh", "1b", 0.5, 0.5, 0.7765]], "relaxed_in": "r²SCAN", "starting_structure": "a calculated one from the Alexandria database"}, "ground_state": {"method": "r²SCAN", "program": "dft", "energy_above_hull_meV_per_atom": 89, "magnetic_order": "antiferromagnetic"}, "notes_on_the_results": {"notes": ["The free electrons' plasma energy is 3.26 eV (3.9 across c and 1.1 along c). The plasmon is given for light polarised across c, where the crystal conducts best. That polarisation's ε₁ first rises through zero at 0.92 eV, but with an ε₂ of 45 that is too damped to count as a plasmon. The lowest zero that is sharp, or has little loss, is the plasmon at 11.83 eV.", "For light polarised across c, the ε₂ of the transitions between bands is already over 1 at 0.3 eV, the lowest energy that is looked at, so no onset is given. A clear window, in which it stays under 1 just above the plasmon, is looked for only where the plasmon lies under 5 eV.", "At 633 nm, by axis, ε is −4.1 + 33i across c and 2.2 + 24i along c. Depending on the polarisation, it reflects 63% across c and 55% along c, a contrast of 9 points by the unrounded values.", "The absorption of a small sphere of it in water has no strong, clear peak between 0.5 and 5 eV, but rises to 43 μm² per μm³ by 5 eV. The sphere's plasmon needs ε₁ near −3.5 and a small ε₂.", "From 1.84 eV to 3.80 eV, ε₁ is negative for one polarisation and positive for another, and that is the widest of several such stretches. But to count as hyperbolic it has to be larger in size than ε₂ in both, and no such range is 0.05 eV wide. Within that stretch it comes nearest at 3.52 eV, where ε is −2.5 + 18i across c and 3.2 + 18i along c."]}, "run_times": {"this_property": ["r²SCAN single point with independent-particle optics (8 atoms, 864 k-points, 432-point k-mesh for the optics, 136 bands, k·p interpolation between the k-points, spin-polarised): 4.7 min on 4 vCPUs (Intel Xeon)."]}}